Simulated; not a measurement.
{"material": "amorphous SiO₂/largely crystalline HfO₂ with an oxide layer of 75% Na and 25% Tb", "family": "dipole layers between amorphous silica and largely crystalline hafnia", "design": {"dopant": "Na", "codopant": "Tb", "share": 25}, "added_cations_1e14_per_cm2": {"Na": 5.44, "Tb": 1.81}, "method": "Learned potentials made this structure. NEP89 quenched the two films, and PET-MAD relaxed them, and then, with every mass set to 25 u, melted the middle of the stack at 5000 K, held it at 3200 K for 4.5 ps, cooled it to 1400 K in 9 ps and then to 100 K, and relaxed it. r²SCAN in our DFT code at 500 eV (PAW, Γ point, dipole correction) then relaxed it for up to 12 steps, towards 0.12 eV/Å. Atoms tagged 0 stayed where the potentials put them, and those tagged 2 moved as one body. The undoped stacks' and crystalline oxides' values were calculated beforehand in our DFT code, with the same PAW files. A threshold shift is the vacuum step of a blank, which is the same stack with a layer of HfO₂, less this stack's. The learned potential is poor for open 4f shells, so it melted Y in place of Tb, and only the DFT relaxation tells the two apart. There Tb is trivalent, with its 4f electrons held in the core, so their levels are left out of the gap.", "check_against_measurements": "This method missed its check: for six elements, differences between mean shifts were 0.32 V off, where 0.25 was allowed and predicting no change gives 0.44. That supports a large change's direction, and not its size. The other quantities are unchecked. No measured shift was compared for Na. No measured shift was compared for Tb.", "limits": "There is no silicon channel, gate metal or fixed charge, and the layer was put at the interface by hand. The potentials have no explicit long-range electrostatics. PET-MAD's energies favour large dipoles more than r²SCAN's do, so it probably exaggerates differences between layers. The slab's free faces can set its gap. The melt's height is fixed by an assumed volume for each oxide, which the added thickness mostly repeats.", "note": "This is one small glass. Its step scatters from glass to glass by 0.6 to 1.2 V, depending on the layer, so only the mean of many is a prediction. A state's shares are as our DFT code divides it among the atoms, and another division would give other shares.", "caution": "Some of these results are doubtful; see the notes after them.", "zero_of_the_shifts": "The blank only adds HfO₂ to HfO₂, which should shift nothing, yet its vacuum step lies 0.26 ± 0.05 V from that of the stack with no layer, for an unknown cause. So the zero of these shifts is unsure by about that much, and those from the blank were mostly more negative than the measured ones.", "threshold_shift_of_all_cells_V": {"mean": -1.317, "standard_error": 0.083, "cells": 126, "mean_from_the_stack_with_no_layer": -1.059}, "r2SCAN": {"vacuum_step_hafnia_less_silica_eV": -0.934, "slab_gap_eV": 3.558, "highest_filled_state_shares": {"Si": 0.03, "O": 0.94, "Hf": 0.0, "Na": 0.03, "Tb": 0.0}, "lowest_empty_state_shares": {"Si": 0.0, "O": 0.42, "Hf": 0.57, "Na": 0.01, "Tb": 0.0}, "threshold_shift_V": -0.983, "largest_force_left_eV_per_angstrom": 0.093, "dopants": {"Na": {"effective_coordination_number": 4.47, "oxygen_bond_angstrom": 2.402, "share_of_its_oxygens_on_Si": 0.6, "share_of_its_oxygens_on_Hf": 0.56}, "Tb": {"effective_coordination_number": 6.36, "oxygen_bond_angstrom": 2.351, "share_of_its_oxygens_on_Si": 0.46, "share_of_its_oxygens_on_Hf": 0.77}}, "Si_O_Si_bridges": 43, "oxygens_on_one_Si": 10, "O_O_bonds": 0}, "structure_from_the_learned_potentials": {"cell_angstrom": [10.5, 10.5, 28.0], "elements": "Si Si O O Si O Si O O O O O Si O O O Si O O O O Si O O Si O O O O O Si O O O O O O Si O O Si O O O Si O O O O O O Si O Si O O O Si O Si Si O Si Si Si Si Si O Si O Si O O O O Hf O Hf O O Hf O O Hf Hf Hf O Hf Hf O Hf O O O O O O O O Hf Hf O O O Hf Hf O Hf O O O O O Hf O O Hf Hf O O O Hf O O O O O Hf O O O Hf Hf O O O O Hf Hf Hf O O O O Na Tb O Na O Na O O Na Na Na O O Tb", "tags": "11101100101010010100111100111001100011101110011100100000011110100000011022212222111112112111122221212221221222112112221111211121112221221121212111111111111111", "positions_angstrom": [[9.303, 8.782, 11.196], [9.484, 3.688, 11.434], [9.39, 7.835, 9.859], [8.092, 8.083, 7.605], [0.133, 2.503, 8.916], [9.111, 8.007, 12.565], [3.524, 4.917, 7.63], [3.116, 3.634, 6.686], [2.24, 9.95, 10.231], [4.098, 6.416, 5.139], [4.331, 2.727, 11.182], [0.769, 2.7, 5.71], [2.54, 1.44, 13.326], [2.774, 8.664, 6.109], [2.64, 6.227, 7.272], [7.64, 1.563, 9.546], [5.498, 5.743, 5.771], [10.485, 3.598, 10.11], [1.29, 6.825, 5.183], [4.812, 10.078, 5.703], [4.738, 0.097, 10.481], [4.766, 3.454, 9.774], [10.289, 4.136, 12.719], [4.014, 0.81, 12.917], [6.309, 0.128, 5.897], [5.06, 5.32, 7.278], [3.744, 10.086, 16.68], [3.925, 5.857, 11.45], [3.544, 4.339, 9.155], [6.863, 2.955, 7.34], [2.055, 2.389, 6.666], [5.094, 2.147, 8.867], [4.218, 8.109, 9.928], [10.346, 6.828, 7.524], [1.585, 2.335, 8.224], [8.13, 5.674, 8.618], [2.691, 2.936, 13.852], [7.831, 1.105, 11.083], [6.462, 1.241, 11.96], [6.619, 6.899, 5.715], [1.045, 0.321, 10.824], [0.072, 1.048, 9.722], [4.95, 8.043, 12.531], [3.594, 10.123, 8.138], [2.75, 7.057, 5.878], [6.164, 4.233, 9.846], [6.418, 6.703, 10.619], [0.165, 9.671, 11.595], [6.418, 1.572, 5.138], [9.166, 7.465, 5.283], [8.197, 10.013, 11.09], [3.431, 10.082, 6.532], [10.021, 4.987, 5.772], [7.791, 7.989, 5.998], [2.642, 0.963, 6.168], [6.151, 4.342, 5.164], [6.517, 0.387, 7.482], [4.831, 7.141, 11.192], [1.597, 1.361, 11.959], [3.728, 9.617, 9.672], [4.877, 1.226, 11.61], [9.66, 3.036, 7.693], [7.231, 5.42, 10.036], [9.029, 7.041, 8.444], [10.364, 6.546, 5.913], [6.956, 3.012, 5.707], [6.589, 1.735, 8.368], [8.534, 3.008, 5.311], [9.867, 3.431, 6.118], [8.324, 4.827, 11.121], [8.305, 8.102, 15.802], [7.341, 9.453, 5.444], [5.972, 7.378, 22.856], [8.364, 9.126, 20.849], [3.164, 0.377, 22.804], [3.014, 3.887, 15.77], [5.643, 2.127, 21.045], [9.781, 0.373, 21.334], [5.971, 0.378, 22.856], [3.114, 9.128, 20.847], [1.225, 6.594, 16.108], [8.158, 4.204, 14.908], [1.331, 2.681, 16.314], [5.293, 0.962, 17.399], [2.022, 0.842, 16.549], [7.115, 9.126, 22.434], [5.016, 4.312, 15.521], [8.184, 2.166, 18.746], [4.53, 7.377, 21.33], [1.404, 5.017, 14.899], [7.574, 9.128, 18.929], [1.795, 0.013, 18.436], [9.701, 7.432, 15.316], [5.643, 5.626, 21.044], [3.114, 2.128, 20.847], [0.722, 0.374, 22.86], [3.114, 5.63, 20.847], [4.516, 0.313, 19.19], [8.412, 3.878, 22.808], [8.809, 5.73, 18.604], [1.867, 5.624, 22.434], [5.971, 3.878, 22.858], [0.392, 9.126, 21.046], [5.746, 8.899, 17.801], [7.117, 5.626, 22.435], [1.867, 2.125, 22.434], [1.762, 7.949, 14.674], [7.116, 2.126, 22.435], [0.722, 3.875, 22.862], [3.162, 3.877, 22.802], [10.319, 5.754, 17.346], [4.275, 7.289, 19.058], [8.364, 2.128, 20.85], [6.757, 3.644, 16.122], [0.139, 10.224, 16.391], [3.164, 7.377, 22.806], [9.779, 7.375, 21.335], [4.531, 3.878, 21.33], [6.592, 1.468, 15.747], [9.456, 0.222, 19.195], [7.152, 7.141, 19.001], [5.79, 6.844, 17.642], [0.392, 5.625, 21.048], [6.341, 2.734, 18.107], [3.749, 2.154, 16.771], [9.288, 3.875, 19.244], [0.391, 2.125, 21.049], [3.498, 9.142, 18.53], [8.911, 2.383, 16.915], [7.201, 0.436, 18.151], [0.723, 7.375, 22.859], [1.868, 9.124, 22.433], [9.78, 3.874, 21.335], [8.171, 9.404, 14.816], [8.413, 7.377, 22.809], [8.413, 0.376, 22.807], [9.699, 7.612, 19.241], [0.183, 9.287, 18.23], [4.531, 0.378, 21.331], [8.512, 0.684, 15.851], [5.642, 9.128, 21.044], [1.734, 8.013, 17.805], [8.364, 5.629, 20.849], [7.141, 5.172, 17.524], [2.059, 5.923, 18.951], [10.198, 3.43, 14.876], [6.929, 7.296, 15.937], [3.295, 6.514, 13.488], [8.665, 8.866, 17.25], [2.316, 4.22, 11.691], [2.919, 5.619, 16.845], [9.564, 1.294, 14.41], [6.902, 8.977, 12.91], [3.813, 9.282, 14.265], [8.669, 5.914, 13.367], [8.864, 2.188, 11.666], [1.971, 0.392, 14.443], [0.109, 9.225, 14.123]]}, "structure_after_r2SCAN": {"cell_angstrom": [10.5, 10.5, 28.0], "elements": "Si Si O O Si O Si O O O O O Si O O O Si O O O O Si O O Si O O O O O Si O O O O O O Si O O Si O O O Si O O O O O O Si O Si O O O Si O Si Si O Si Si Si Si Si O Si O Si O O O O Hf O Hf O O Hf O O Hf Hf Hf O Hf Hf O Hf O O O O O O O O Hf Hf O O O Hf Hf O Hf O O O O O Hf O O Hf Hf O O O Hf O O O O O Hf O O O Hf Hf O O O O Hf Hf Hf O O O O Na Tb O Na O Na O O Na Na Na O O Tb", "tags": "11101100101010010100111100111001100011101110011100100000011110100000011022212222111112112111122221212221221222112112221111211121112221221121212111111111111111", "positions_angstrom": [[9.265, 8.78, 11.143], [9.464, 3.658, 11.399], [9.406, 7.847, 9.819], [8.092, 8.083, 7.605], [0.126, 2.471, 8.896], [9.052, 7.968, 12.475], [3.524, 4.917, 7.63], [3.116, 3.634, 6.686], [2.177, 9.805, 10.171], [4.098, 6.416, 5.139], [4.316, 2.711, 11.172], [0.769, 2.7, 5.71], [2.475, 1.407, 13.213], [2.774, 8.664, 6.109], [2.64, 6.227, 7.272], [7.651, 1.576, 9.53], [5.498, 5.743, 5.771], [10.484, 3.548, 10.098], [1.29, 6.825, 5.183], [4.812, 10.078, 5.703], [4.664, 0.064, 10.482], [4.748, 3.443, 9.772], [10.274, 4.139, 12.661], [3.976, 0.787, 12.896], [6.309, 0.128, 5.897], [5.06, 5.32, 7.278], [3.582, 10.038, 16.455], [3.907, 5.798, 11.356], [3.526, 4.315, 9.138], [6.863, 2.955, 7.34], [2.055, 2.389, 6.666], [5.094, 2.13, 8.872], [4.227, 8.061, 9.845], [10.346, 6.828, 7.524], [1.585, 2.335, 8.224], [8.13, 5.674, 8.618], [2.596, 2.905, 13.718], [7.81, 1.095, 11.063], [6.431, 1.215, 11.919], [6.619, 6.899, 5.715], [1.024, 0.26, 10.728], [0.048, 0.985, 9.632], [4.852, 8.003, 12.454], [3.594, 10.123, 8.138], [2.75, 7.057, 5.878], [6.144, 4.222, 9.816], [6.405, 6.683, 10.601], [0.115, 9.673, 11.551], [6.418, 1.572, 5.138], [9.166, 7.465, 5.283], [8.157, 10.001, 11.029], [3.431, 10.082, 6.532], [10.021, 4.987, 5.772], [7.791, 7.989, 5.998], [2.642, 0.963, 6.168], [6.151, 4.342, 5.164], [6.517, 0.387, 7.482], [4.796, 7.094, 11.123], [1.618, 1.333, 11.797], [3.699, 9.565, 9.648], [4.843, 1.205, 11.592], [9.66, 3.036, 7.693], [7.217, 5.401, 10.012], [9.029, 7.041, 8.444], [10.364, 6.546, 5.913], [6.956, 3.012, 5.707], [6.589, 1.735, 8.368], [8.534, 3.008, 5.311], [9.867, 3.431, 6.118], [8.304, 4.787, 11.079], [8.185, 8.04, 15.593], [7.341, 9.453, 5.444], [5.81, 7.284, 22.593], [8.202, 9.033, 20.586], [3.002, 0.283, 22.54], [2.905, 3.845, 15.615], [5.481, 2.034, 20.782], [9.619, 0.28, 21.071], [5.81, 0.284, 22.593], [2.953, 9.035, 20.584], [1.126, 6.546, 15.917], [8.014, 4.153, 14.689], [1.216, 2.647, 16.202], [5.15, 0.889, 17.153], [1.877, 0.804, 16.404], [6.954, 9.033, 22.17], [4.89, 4.271, 15.296], [8.035, 2.081, 18.504], [4.368, 7.284, 21.066], [1.329, 4.964, 14.739], [7.371, 9.039, 18.684], [1.657, -0.084, 18.256], [9.609, 7.392, 15.159], [5.481, 5.533, 20.781], [2.952, 2.035, 20.584], [0.56, 0.28, 22.596], [2.952, 5.537, 20.584], [4.398, 0.207, 18.942], [8.25, 3.785, 22.545], [8.657, 5.638, 18.338], [1.706, 5.531, 22.171], [5.81, 3.785, 22.595], [0.231, 9.032, 20.783], [5.566, 8.791, 17.506], [6.955, 5.533, 22.172], [1.705, 2.031, 22.171], [1.686, 7.898, 14.502], [6.955, 2.033, 22.172], [0.56, 3.782, 22.599], [3.001, 3.784, 22.539], [10.179, 5.623, 17.09], [4.152, 7.204, 18.835], [8.202, 2.035, 20.587], [6.616, 3.562, 15.873], [0.013, 10.165, 16.209], [3.002, 7.284, 22.542], [9.618, 7.281, 21.072], [4.369, 3.785, 21.067], [6.44, 1.39, 15.494], [9.307, 0.154, 18.943], [6.997, 7.054, 18.727], [5.631, 6.732, 17.378], [0.23, 5.532, 20.784], [6.2, 2.654, 17.86], [3.617, 2.111, 16.608], [9.122, 3.79, 18.984], [0.23, 2.032, 20.786], [3.361, 9.047, 18.285], [8.758, 2.322, 16.674], [7.049, 0.352, 17.897], [0.562, 7.282, 22.596], [1.707, 9.03, 22.17], [9.618, 3.781, 21.072], [8.044, 9.339, 14.611], [8.251, 7.284, 22.546], [8.251, 0.282, 22.544], [9.554, 7.509, 18.981], [0.029, 9.208, 18.034], [4.37, 0.285, 21.068], [8.359, 0.613, 15.633], [5.48, 9.034, 20.78], [1.59, 7.93, 17.589], [8.202, 5.536, 20.586], [6.991, 5.079, 17.274], [1.875, 5.834, 18.719], [10.07, 3.383, 14.793], [6.826, 7.209, 15.705], [3.229, 6.47, 13.38], [8.51, 8.813, 17.036], [2.224, 4.206, 11.639], [2.867, 5.607, 16.657], [9.474, 1.217, 14.237], [6.817, 8.888, 12.752], [3.699, 9.226, 14.159], [8.62, 5.885, 13.267], [8.85, 2.161, 11.65], [1.845, 0.369, 14.294], [0.026, 9.22, 13.993]]}, "notes_on_the_results": {"known_limit": "Where our DFT code holds a lanthanide's 4f shell in the core, it uses pslibrary's PAW files with an added f projector. That projector was set by agreement with VASP, so a repeat in VASP isn't wholly independent. "}, "run_times": ["melt and quench of 2 cells with the learned potential PET-MAD, 64 runs (158 atoms): 2,491 to 6,196 s each on 4 vCPUs (AMD EPYC, Intel Xeon).", "r²SCAN relaxation in our DFT code, 127 runs (158 atoms): 100 to 1,220 s each on 16 vCPUs (AMD EPYC, Intel Xeon).", "HSE06 single point in our DFT code, 4 runs (158 atoms): 748 to 918 s each on 16 vCPUs (Intel Xeon)."]}